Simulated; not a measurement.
{"formula": "Ba6PdPt", "space_group": "P-31c", "property": "magnetic moments under pressure", "method": {"name": "r²SCAN, from cells of slightly less and more volume with the shape and atoms relaxed, at 0 K", "program": "dft", "known_error": "In our tests of r²SCAN on three strongly magnetic metals, the net moment's fall with pressure was within 12% of the measured one in two of them, but three times too small in YFe₂, and in 29 crystals whose d ln m/d ln V was 1 or more, another meta-GGA found no magnetic order in half, and typically differed by a factor of two in the rest."}, "notes": ["The values leave out spin–orbit coupling."], "caution": "The crystal's structure or ground state is in some doubt; see the notes after the results.", "structure": {"cell": {"a": 7.857, "c": 15.005}, "sites": [["Ba", "12i", 0.0109, 0.3308, 0.1236], ["Pd", "2c", "1/3", "2/3", 0.25], ["Pt", "2b", 0, 0, 0]], "relaxed_in": "r²SCAN", "starting_structure": "a calculated one from the Alexandria database"}, "values": {"log_moment_slope_with_log_volume": -0.5, "hydrostatic_bulk_modulus_GPa": 13.9}, "ground_state": {"method": "r²SCAN", "program": "dft", "energy_above_hull_meV_per_atom": 20, "magnetic_order": "ferromagnetic", "kind_of_order_is_decided_in_this_method": false}, "notes_on_the_results": {"notes": ["With 2% less and more volume (steps of 0.02 in ln V), and the shape and atoms relaxed, in the same magnetic order, the pressure changes by +0.29 and −0.27 GPa, which is a bulk modulus of 13.9 GPa. Each 1% of volume changes a by 0.37% and c by 0.27%.", "The integral of the spin density's size, which is 0.26 μB per atom, changes by +0.75% when squeezed and by −1.26% when stretched, so d ln m/d ln V is −0.50. The net moment changes by +0.046 and −0.052 μB per formula unit.", "The remaining notes are on the crystal's structure and ground state.", "The magnetic order is undecided, since a rougher run with opposed spins, which are slight within the atomic spheres, ended near or below parallel spins and wasn't followed up. DFT often gives a metal weak moments that the real one lacks, so this one's may not be real."]}, "run_times": {"this_property": ["r²SCAN relaxation in a fixed cell, 5 runs (16 atoms, 150 k-points, spin-polarised): from 63 s (1 step) to 5.5 min (3 steps) on 16 vCPUs, summing to 11 min."]}}